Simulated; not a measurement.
{"formula": "PdCuIn4", "space_group": "P4/mmm", "property": "optical response and colour of a metal", "method": {"name": "r²SCAN", "program": "dft", "known_error": "In our tests on 21 metals, its reflectance near 633 nm missed the measured one by 4 percentage points in the median, but by 19 to 28 in copper, TiN and AuAl₂, and in an earlier test by 38 in VN."}, "notes": ["The spectrum is that of independent particles, without local fields or spin–orbit coupling. The free electrons' damping isn't calculated, but taken as 0.1 eV. The transitions between bands are smeared by 0.1 eV, and their lifetimes, which would smooth peaks and dips, are left out.", "A reflectance is a flat surface's at normal incidence, and the colour is that of its mirror reflection in daylight. They and ε are means over polarisations. The film is free-standing and has that mean ε, and the sunlight is AM1.5G. The sphere is far smaller than the wavelength, and a value for a range is a mean over photon energy. The dip is the lowest clear local minimum from 390 to 750 nm, and its place is only rough.", "The lowest plasmon is taken as the first energy at which ε₁ rises through zero with an ε₂ under 2, or under 5 if that zero is sharp. The strongest peak of energy loss can lie far higher. Over 8 eV ε₁ often grazes zero, so the plasmon can be many eV wide, and another zero could have counted. Its energy hasn't been tested against measurement."], "values": {"unscreened_plasma_energy_of_free_electrons_eV": 7.56, "least_unscreened_plasma_energy_over_polarisations_eV": 7.21, "polarisation_of_plasmon_and_onset": "none, as they are those of the mean ε", "lowest_plasmon_eV": 11.88, "interband_onset_eV": null, "reflectance_percent": {"450 nm": 78, "550 nm": 69, "633 nm": 65, "650 nm": 66}, "permittivity_at_633_nm": {"ε1": -10, "ε2": 20}, "dip_in_reflectance": {"wavelength_nm": 600, "reflectance_percent": 64}, "interband_ε2": {"0.5 eV": 68, "0.75 eV": 58, "1 eV": 26, "1.25 eV": 16, "1.5 eV": 14, "2 eV": 20, "3 eV": 6.5, "5 eV": 4.5}, "plasmonic_quality_−ε1/ε2_at_633_nm": 0.52, "colour_CIELAB": {"L*": 86, "a*": -2, "b*": -7, "C*": 8}, "sunlight_absorbed_by_an_opaque_piece_percent": 22, "daylight_through_a_10_nm_film_percent": 17, "width_of_hyperbolic_range_eV": 0.0, "absorption_of_a_small_sphere_in_water_um2_per_um3": {"400 to 700 nm": 11, "700 to 1350 nm": 3.3}, "mean_interband_ε2_from_800_to_2500_nm": 35}, "structure": {"cell": {"a": 4.486, "c": 6.343}, "sites": [["Pd", "1a", 0, 0, 0], ["Cu", "1d", 0.5, 0.5, 0.5], ["In", "4i", 0, 0.5, 0.2546]], "relaxed_in": "r²SCAN", "starting_structure": "a guess, made by putting other elements into a known structure and scaling its cell"}, "ground_state": {"method": "r²SCAN", "program": "dft", "energy_above_hull_meV_per_atom": 2, "magnetic_order": "none"}, "notes_on_the_results": {"notes": ["The free electrons' plasma energy is 7.56 eV (7.7 across c and 7.2 along c). With the transitions between bands, the lowest plasmon lies at 11.88 eV, where the mean ε₁ rises through zero and ε₂, with the free electrons' part, is 0.79.", "Up to 8 eV, the mean ε₂ of the transitions between bands has a local peak of 24 at 2.2 eV. It is already over 1 at 0.3 eV, the lowest energy that is looked at, so no onset is given. A clear window, in which it stays under 1 just above the plasmon, is looked for only where the plasmon lies under 5 eV.", "At 633 nm, depending on the polarisation, it reflects 66% across c and 64% along c, a contrast of 2 points.", "Between 0.5 and 5 eV, a small sphere of it in water absorbs with its most prominent peak at 2.04 eV, where its cross-section for each volume is 10 μm² per μm³ and ε is −6.2 + 17i for the polarisation that absorbs most. By 5 eV that cross-section has risen further, to 113. The sphere's plasmon needs ε₁ near −3.5 and a small ε₂."]}, "run_times": {"this_property": ["r²SCAN single point with independent-particle optics (6 atoms, 490 k-points, 245-point k-mesh for the optics, 88 bands, k·p interpolation between the k-points): 80 s on 4 vCPUs (Intel Xeon)."]}}